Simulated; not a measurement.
{"formula": "Ba5PbI4", "space_group": "I4/m", "property": "Bader charges", "method": {"name": "r²SCAN+rVV10, with Bader's analysis of the density", "program": "our DFT code", "known_error": "In our tests on over 100 crystals, our DFT code's and VASP's mean charges of an element differed by 0.01 e in the median, and by about 0.3 e at most, in perchlorates, where our DFT code's match a calculation with all the electrons."}, "notes": ["A Bader charge is not an oxidation state: in a salt it's usually smaller, and in an alloy it also counts how the atoms share the space.", "Our own script averages the atoms' charges, and gives any maximum of the density on a bond between two like atoms of a non-metal or metalloid to those atoms.", "Electrons between the atoms, as in an electride, count as an atom's unless the density has a maximum there.", "The values leave out spin–orbit coupling."], "structure": {"cell": {"a": 11.126, "c": 7.003}, "sites": [["Ba", "2a", 0, 0, 0], ["Ba", "8h", 0.2135, 0.3995, 0], ["Pb", "2b", 0, 0, 0.5], ["I", "8h", 0.0951, 0.6937, 0]], "relaxed_in": "r²SCAN+rVV10", "starting_structure": "a calculated one from the Alexandria database"}, "values": {"mean_charges_e": {"Ba": 1.22, "Pb": -2.16, "I": -0.99}, "mean_basin_volumes_Å3": {"Ba": 32.0, "Pb": 64.3, "I": 52.3}}, "ground_state": {"method": "r²SCAN+rVV10", "program": "our DFT code", "energy_above_hull_meV_per_atom": 0, "magnetic_order": "none"}, "run_times": {"this_property": ["Our DFT code, r²SCAN+rVV10 single point with Bader charges (10 atoms, 256 k-points): 16 s on 16 vCPUs (AMD EPYC)."]}}